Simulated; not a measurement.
{"formula": "RbAu2F7", "space_group": "C2/c", "property": "band gap", "method": {"name": "HSE06, without phonons or spin–orbit coupling, but for the values that name the coupling", "program": "dft", "known_error": "In our one test on a compound with trivalent Cu, Ag or Au, the mixed-valent AgO, HSE06's gap was a few tenths of an eV narrower than the measured one, though it often overstates other metals' gaps between d levels."}, "notes": ["If this gap lies between the filled and the empty d levels of Au, excitations within that shell can absorb light far below it.", "HSE06's band edges were sought on its k-mesh, at points where the ground state's bands lie at or near their edges, and where its own levels pointed to a narrower gap. So a place that symmetry doesn't fix is usually taken from those bands, and is only rough.", "The change that spin–orbit coupling makes to the gap is from HSE06 made self-consistent with it.", "Coordinates of k are in the reciprocal axes of the conventional cell."], "values": {"band_gap_eV": 3.94, "gap_type": "indirect", "valence_top_at": "Γ", "conduction_bottom_at": "zone-boundary point k = (0.5, 0.5, 0)", "least_direct_gap_eV": 3.99, "least_direct_gap_at": "near k = (0.48, 0, −0.05)", "band_gap_with_spin_orbit_eV": 3.84, "least_direct_gap_with_spin_orbit_eV": 3.88}, "structure": {"cell": {"a": 11.186, "b": 10.187, "c": 7.46, "beta": 124.69}, "sites": [["Rb", "4e", 0, 0.1895, 0.25], ["Au", "8f", 0.1876, 0.3962, 0.8476], ["F", "4e", 0, 0.693, 0.25], ["F", "8f", 0.1292, 0.0296, 0.055], ["F", "8f", 0.1389, 0.4522, 0.4475], ["F", "8f", 0.2375, 0.2432, 0.7499]], "relaxed_in": "r²SCAN", "starting_structure": "a guess, made by putting other elements into another crystal's structure, and relaxing or resizing it with learned potentials"}, "ground_state": {"method": "r²SCAN", "program": "dft", "energy_above_hull_meV_per_atom": 2, "band_gap_eV": 2.33, "band_gap_with_spin_orbit_eV": 2.21, "magnetic_order": "none"}, "notes_on_the_results": {"notes": ["In hindsight, the test on AgO probably shows no error of HSE06's."]}, "run_times": {"this_property": ["HSE06 single point with band energies, 2 runs (20 atoms): 9 s (12 k-points, bands at 2 k-points) and 40 s (3×3×3 k-mesh, bands at 9 k-points) on 16 vCPUs.", "HSE06+SOC single point with band energies (20 atoms, 12 k-points, bands at 2 k-points): 1.9 min on 32 vCPUs (Intel Xeon).", "Together these used 73 vCPU-minutes."]}}